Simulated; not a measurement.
{"formula": "Ba2MgC6O6N6", "space_group": "R-3", "property": "point defect", "of": {"defect": "Al on Mg's site"}, "method": {"name": "HSE06 supercell at one k-point, with the atoms held where r²SCAN left them after a search in PBEsol, and corrected for its size", "program": "VASP 6.6.1, with our DFT code for the band gap and the permittivities, and pydefect 0.10.1 for the correction"}, "notes": ["Charges from +1 to −1 were calculated, in a supercell of 84 atoms whose images lie 9.9 Å apart. There, at one mean-value k-point, away from Γ, VASP relaxed nine defect structures with PBEsol, and then, with r²SCAN, the best at each charge that the defect held. A relaxation stops, often at its first step in the second functional, once it is predicted to gain under 4 meV more in the first or 8 meV in the second, and that gain is counted. One that runs out of steps may have up to 50 meV left. The size correction (after Kumagai and Oba) uses a static permittivity of 6.9 to 8.7 by axis.", "Only the nearest neighbours are listed, so longer bonds may be left out.", "The remaining notes are on the crystal's structure and ground state.", "The gap in r²SCAN is typically 20 to 30% too narrow, by our tests."], "caution": "Some of these results are doubtful; see the notes after them.", "structure": {"cell": {"a": 6.986, "c": 16.975}, "sites": [["Ba", "6c", 0, 0, 0.216], ["Mg", "3a", 0, 0, 0], ["C", "18f", 0.0583, 0.2121, 0.5896], ["O", "18f", 0.0265, 0.7772, 0.0778], ["N", "18f", 0.0595, 0.219, 0.4101]], "relaxed_in": "r²SCAN", "starting_structure": "a measured one from the Crystallography Open Database"}, "values": {"host_band_gap_eV": 5.69, "stable_charges": [1, 0], "further_charges_may_be_stable": true, "transition_levels": [{"charges": "+1/0", "above_valence_band_eV": null, "below_conduction_band_eV": null}]}, "ground_state": {"method": "r²SCAN", "program": "our DFT code", "energy_above_hull_meV_per_atom": 2, "magnetic_order": "none"}, "notes_on_the_results": {"notes": ["VASP then ran HSE06 on two of the defect's structures and on the perfect cell, with the atoms held. Those are the states that were stable in r²SCAN or might become so, and the hybrid hasn't tested any other charge. The valence-band top is the perfect cell's highest level, moved by r²SCAN's step from its k-point to the true top, and the gap of 5.7 eV is HSE06's by our DFT code.", "As the Fermi level rises through the gap, the defect's charge goes from +1 to 0. (+1/0) isn't settled: at a charge of 0, the study in r²SCAN, with self-interaction taken out, traps its electron, and the hybrid binds it less than that study does, and by under 0.6 eV if at all, on a structure from that study. It isn't known whether the defect can turn negative.", "Counting from the valence-band top, the study from r²SCAN's energies, in the same gap, has (+1/0) at 4.61 eV. That study's energy at a charge of 0 isn't plain r²SCAN's, whose self-interaction tends to spread a carrier. The trapped electron's energy is taken from its orbital, as calculated in the same structure without that carrier. Not all of that study's levels are settled.", "At a charge of +1, it has 6 O at 1.94 Å, where Mg had 6 O at 2.12 Å.", "With self-interaction taken out, the study in r²SCAN traps an electron 1.09 eV from the conduction-band bottom, at a charge of 0. Methods can differ by half an eV or more on such a carrier, even on one structure.", "At a charge of −1 the extra electrons spread widely from each of the search's usual starting structures that settled in PBEsol, whose conduction band lies too low. So three distorted starting structures were relaxed again at a k-point where that band lies 0.08 eV higher. None gave a settled structure with those electrons localised in the gap. A DX centre isn't ruled out.", "These further numbers aren't settled. A state at a charge of 0 isn't counted, since a carrier is bound less than in r²SCAN with its self-interaction taken out. If it is counted, then by HSE06's own states, at +1 and 0, (+1/0) lies 0.56 eV below the conduction-band bottom.", "No starting structure put a second electron into the first one's distortion, so a state with two may lie lower than any here, which would deepen its level or add one.", "HSE06 often makes so wide a gap too narrow, by a few tenths of an eV or, in the widest, by over 2 eV, so levels may lie further from one edge or both than is given, and one just inside the true gap may be missed."], "on_the_method": {"known_error": "Twenty donors' levels were 0.13 eV from measured ones on average, but the eight deeper than 0.1 eV were 0.3 off and the worst 1.2."}}, "run_times": {"this_property": ["Our DFT code, r²SCAN single point (21 atoms, 50 k-points): 9 s on 4 vCPUs (AMD EPYC).", "Our DFT code, HSE06 single point with band energies (21 atoms, 3×3×3 k-mesh, bands at 2 k-points): 35 s on 16 vCPUs (AMD EPYC).", "Our DFT code, r²SCAN single point with band energies (21 atoms, 98 k-points, bands at 4 k-points): 12 s on 4 vCPUs (AMD EPYC).", "Our DFT code, r²SCAN DFPT Γ-point phonons, permittivity and Born charges with their ground state (21 atoms, 50 k-points, further k-points of its own for the field's response): 28 s on 16 vCPUs (AMD EPYC).", "pydefect, finite-size charge corrections, 16 runs: 2 to 4 s each on 4 vCPUs, summing to 41 s.", "Its runs, timed or not, include those on the perfect crystal, and the semilocal search for the defect's structures."]}}